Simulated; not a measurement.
{"formula": "Ba2VH6", "space_group": "Fm-3m", "property": "relaxed structure and formation energy", "method": {"name": "r²SCAN", "program": "dft", "known_error": "On compounds other than oxides and halides in our tests, it missed measured formation enthalpies by 0.06 eV per atom and volumes by 1.6% on average. Its competing phases and elements may have used any of our builds. Put on one zero, their energies agreed within 0.13 meV per atom in nine of ten, but about one magnetic run in fifty ended in another state."}, "notes": ["A learned potential took the relaxation's first steps, and DFT finished it. No distortion of lower symmetry was looked for, except any that an order of spins or orbitals brings, so the crystal may be unstable against one.", "The hull is built from a list of measured and predicted phases of these elements, in the same method. Most of those were relaxed by a learned potential and then loosely by DFT, which in a few left the potential's cell as it was.", "In our tests the cohesive energies of 22 transition metals missed by 0.4 eV per atom on average, and a compound carries its elements' errors in proportion.", "The formation energy leaves out zero-point energy, which matters with so much hydrogen.", "The formation energy is relative to bcc Ba, bcc V and H₂ molecules.", "Our list of phases has no other structure of this formula, so none was compared.", "Its gap is called direct or indirect in the zone of the magnetic cell, which is twice as large as the crystal's primitive cell and folds its bands.", "r²SCAN can choose the wrong magnetic order, or give one to a crystal that really has none."], "caution": "Some of these results are doubtful; see the notes after them.", "values": {"formation_energy_eV_per_atom": -0.588, "energy_above_hull_meV_per_atom": 0, "cohesive_energy_eV_per_atom": 3.12, "band_gap_eV": 1.85, "gap_is_direct": false, "least_direct_gap_eV": 1.98, "density_g_per_cm3": 4.14, "volume_Å3_per_atom": 14.77, "magnetic_order": "antiferromagnetic", "kind_of_order_is_decided_in_this_method": true, "net_moment_μB_per_formula_unit": 0.0, "dimensions_of_bonding": 3, "is_polar": false, "nearest_neighbours_Å": {"V–H": 1.84, "Ba–H": 2.87}, "neighbours": {"Ba": "12 H at 2.87 Å [BaH₁₂ cuboctahedron]", "V": "6 H at 1.84 Å [VH₆ octahedron]", "H": "1 V at 1.84 Å and 4 Ba at 2.87 Å"}, "shortest_distances_of_other_pairs_Å": {"Ba–V": 3.51}, "lowest_mixture_of_other_formulas": [{"formula": "BaH2", "space_group": "Pnma", "share_of_atoms": 0.5, "formation_energy_eV_per_atom": -0.637, "structure_is_from": "the Materials Project"}, {"formula": "BaV2H6", "space_group": "Fd-3m", "share_of_atoms": 0.5, "formation_energy_eV_per_atom": -0.441, "structure_is_from": "our own calculations"}], "energy_above_that_mixture_meV_per_atom": -49}, "structure": {"cell": {"a": 8.101}, "sites": [["Ba", "8c", 0.25, 0.25, 0.25], ["V", "4a", 0, 0, 0], ["H", "24e", 0.2277, 0, 0]], "relaxed_in": "r²SCAN", "before_relaxation": {"source": "a calculated one, made by putting other elements into a structure from the Materials Project or the Crystallography Open Database and relaxing it with the learned potential PET-OMat", "space_group": "Fm-3m", "cell": {"a": 8.167}, "sites": [["Ba", "8c", 0.25, 0.25, 0.25], ["V", "4a", 0, 0, 0], ["H", "24e", 0.2261, 0, 0]]}}, "notes_on_the_results": {"notes": ["Through its 12 H, Ba shares faces with 6 Ba and 4 V, and corners with 12 Ba. Through its 6 H, V shares faces with 8 Ba.", "The relaxed crystal is itself among the listed phases, one from OQMD.", "Without a U, the gap in r²SCAN of a compound with moments on an open d shell can be several times too narrow."]}, "run_times": {"relaxation_and_ground_state": ["r²SCAN single point, 7 runs: from 4 s (9 atoms, 4×4×4 k-mesh, light settings) to 13 s (9 atoms, 432 k-points, spin-polarised) on 4 vCPUs (Intel Xeon), summing to 55 s.", "r²SCAN single point (18 atoms, 216 k-points, spin-polarised): 5 s on 16 vCPUs (AMD EPYC).", "r²SCAN relaxation (9 atoms, 4×4×4 k-mesh, spin-polarised, 4 steps): 6 s on 4 vCPUs (Intel Xeon).", "r²SCAN single point with band energies, 2 runs (18 atoms, 216 k-points, spin-polarised): 15 s (bands at 65 k-points) and 16 s (bands at 31 k-points) on 16 vCPUs.", "Together these used 14 vCPU-minutes."]}}